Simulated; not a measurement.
{"formula": "Fe25Si9", "space_group": "P-3", "property": "magnetic ground state among collinear orders", "method": {"name": "r²SCAN", "program": "dft", "known_error": "On metals of V to Ni other than oxides and halides in our tests, it told rightly whether a magnet has a net moment or is an antiferromagnet in 82 of 96, made strong magnets' net moments 14% too large on average, and gave moments to 13 of 22 that have no magnetic order. Its competing phases and elements may have used any of our builds. Put on one zero, their energies agreed within 0.13 meV per atom in nine of ten, but about one magnetic run in fifty ended in another state."}, "notes": ["The moments are spins alone, and a site's is that within a sphere whose radius is about 0.4 of its atom's shortest bond.", "A label such as Fe1 counts that element's sites, in the structure's order.", "Moments that are too large can reverse the polarisation's sign, as they do in iron.", "r²SCAN puts the magnetic metals Cr, Fe and Co too low in energy beside many of their compounds, so one that has been made can seem unstable, most of all where that element is among its competing phases.", "In our tests r²SCAN made most magnetic metals' net moments too large, a few by over half. A weak moment can be several times too large, and even a large one may not be real."], "caution": "Some of these results are doubtful; see the notes after them.", "structure": {"cell": {"a": 6.818, "c": 9.735}, "sites": [["Fe", "1a", 0, 0, 0], ["Fe", "2c", 0, 0, 0.2511], ["Fe", "2d", "1/3", "2/3", 0.1308], ["Fe", "2d", "1/3", "2/3", 0.7371], ["Fe", "6g", 0.0217, 0.3419, 0.5743], ["Fe", "6g", 0.0257, 0.3567, 0.3215], ["Fe", "6g", 0.0872, 0.6765, 0.9366], ["Si", "1b", 0, 0, 0.5], ["Si", "2d", "1/3", "2/3", 0.4781], ["Si", "6g", 0.0068, 0.6809, 0.1832]], "relaxed_in": "r²SCAN", "starting_structure": "a guess, made by putting other elements into another crystal's structure, and relaxing or resizing it with learned potentials"}, "values": {"magnetic_order": "ferromagnetic", "kind_of_order_is_decided_in_this_method": true, "net_moment_μB_per_formula_unit": 57.27, "magnetisation_T": 1.7, "site_moments_μB": {"Fe1": 2.88, "Fe2": 1.66, "Fe3": 2.38, "Fe4": 2.43, "Fe5": 2.11, "Fe6": 2.7, "Fe7": 2.58, "Si1": -0.07, "Si2": -0.09, "Si3": -0.09}, "spin_polarisation_at_fermi_level_percent": -52, "list_of_orders": [{"order": "parallel spins", "energy_meV_per_magnetic_atom": 0}, {"order": "spins opposed in none of the Fe7–Fe7 pairs at 2.42 Å, none of the Fe1–Fe2 pairs at 2.44 Å, none of the Fe2–Fe6 pairs at 2.45 Å, half of the Fe5–Fe6 pairs at 2.46 Å and none of the Fe3–Fe7 pairs at 2.55 Å", "energy_meV_per_magnetic_atom": 27}, {"order": "spins opposed in none of the Fe7–Fe7 pairs at 2.42 Å, all of the Fe1–Fe2 pairs at 2.44 Å, all of the Fe2–Fe6 pairs at 2.45 Å, none of the Fe5–Fe6 pairs at 2.46 Å and none of the Fe3–Fe7 pairs at 2.55 Å", "energy_meV_per_magnetic_atom": 36}, {"order": "spins opposed in all of the Fe7–Fe7 pairs at 2.42 Å, half of the Fe1–Fe2 pairs at 2.44 Å, none of the Fe2–Fe6 pairs at 2.45 Å, half of the Fe5–Fe6 pairs at 2.46 Å and none of the Fe3–Fe7 pairs at 2.55 Å", "energy_meV_per_magnetic_atom": 164}]}, "ground_state": {"method": "r²SCAN", "program": "dft", "energy_above_hull_meV_per_atom": 53}, "notes_on_the_results": {"notes": ["By their coarse meshes of k-points, the list's energies can be several meV off.", "The polarisation is averaged over about 0.1 eV, and is negative since it favours the minority spin.", "This is the lowest state found from 51 collinear starts. The list's distances and energies, per Fe, are from rougher runs with fewer k-points, on the structure relaxed from parallel spins. With the two compared states relaxed and with the full k-points, the best other state lies 19.4 meV per Fe higher. The list leaves out further states, from +42 up.", "The best other state, which lay at +27 meV per Fe in the rougher runs, has relaxed into a structure that differs from the ground state's by a strain of up to 2.1% and shifts of up to 0.10 Å. A start with parallel spins that is relaxed from there reaches no clearly lower form."]}}